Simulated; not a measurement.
{"formula": "Li3BN2", "space_group": "P4_2/mnm", "property": "electronic permittivity and Born charges", "method": {"name": "HSE06 perturbation theory, with the ions held, on the structure from r²SCAN", "program": "dft", "known_error": "In our tests of HSE06 on 19 crystals without moments, the electronic permittivity was typically 2% from the measured one, and at worst 35% too low."}, "notes": ["The indices and the reflectance, at normal incidence, hold well below the gap and above the vibrations, and the polarisability is by Clausius and Mossotti's relation. A single permittivity is a mean over directions, and the single index and the reflectance follow from the mean electronic permittivity. The principal indices are listed lowest first, and the birefringence is their spread.", "Tensors have x along a and y in the plane of a and b, and a Born tensor is that of the atom at its site's listed position, with a row for each direction of the field. An element's sites are numbered in the structure's order.", "The structure's stability wasn't tested in HSE06.", "The remaining notes are on the crystal's structure and ground state.", "The gap in r²SCAN is typically 20 to 30% too narrow, by our tests."], "structure": {"cell": {"a": 4.631, "c": 5.183}, "sites": [["Li", "2a", 0, 0, 0], ["Li", "4d", 0, 0.5, 0.25], ["B", "2b", 0, 0, 0.5], ["N", "4f", 0.2956, 0.2956, 0]], "relaxed_in": "r²SCAN", "starting_structure": "a measured one from the Crystallography Open Database"}, "values": {"electronic_permittivity": 3.58, "refractive_index": 1.89, "principal_refractive_indices": [1.851, 1.914, 1.914], "birefringence": 0.063, "reflectance_below_the_gap": 0.095, "electronic_polarisability_Å3_per_formula_unit": 6.14, "electronic_permittivity_tensor": [[3.66, 0, 0], [0, 3.66, 0], [0, 0, 3.43]], "born_charges_e": [{"site": "Li1", "mean": 1.26, "tensor": [[1.2, 0.27, 0], [0.27, 1.2, 0], [0, 0, 1.38]]}, {"site": "Li2", "mean": 0.9, "tensor": [[0.88, -0.15, 0], [0.15, 0.88, 0], [0, 0, 0.92]]}, {"site": "B", "mean": 1.23, "tensor": [[1.8, -1.58, 0], [-1.58, 1.8, 0], [0, 0, 0.1]]}, {"site": "N", "mean": -2.14, "tensor": [[-2.38, -0.76, 0], [-0.76, -2.38, 0], [0, 0, -1.66]]}]}, "ground_state": {"method": "r²SCAN", "program": "dft", "energy_above_hull_meV_per_atom": 0, "magnetic_order": "none"}, "run_times": {"this_property": ["HSE06 single point (12 atoms, 36 k-points): 6 s on 16 vCPUs (AMD EPYC).", "HSE06 DFPT permittivity and Born charges with their ground state (12 atoms, 36 k-points, further k-points of its own for the field's response): 25 s on 16 vCPUs (AMD EPYC).", "Together these used 8.3 vCPU-minutes."]}}